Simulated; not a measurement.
{"reaction": "POCl3 + NH3 → POCl2(NH2) + HCl", "what": "Exchange of Cl in phosphoryl chloride with NH3, in the gas", "ligands": {"NH2": "amido"}, "about": "Each species is calculated as one uncharged molecule in vacuum, in its lowest form found, whatever its form in a real solid, liquid or vapour. Molecules are chosen to fill series, and some have never been made.", "series": ["Exchange of Cl in MOCl3 with NH3, in the gas", "Exchange of Cl in POCl3 with a co-reactant, in the gas"], "method": {"program": "Our DFT code, in Gaussian basis sets, with all electrons and scalar relativity (X2C).", "structures": "Shapes, conformers and spins were searched with the learned potential OrbMol-v2. The lowest few of each spin were then relaxed in PBE0-D3(BJ), which also gave the harmonic vibrations. That used x2c-TZVPPall on C and H, and the energies' basis on other atoms.", "energies": "Single points on those structures, each with a search for lower electronic states, in x2c-TZVPPall (quadruple zeta from K on) with added diffuse functions, and with no counterpoise correction. Open shells are unrestricted, and so is a singlet where that lowers it. Each species has the spin that is lowest in ωB97M-V, which is the main method. ωB97M(2) is a double hybrid.", "CCSD(T)": "On restricted Hartree–Fock orbitals, in x2c-TZVPPall, plus MP2's change on going to x2c-QZVPPall with added diffuse functions. Hf to Hg instead have cc-pwCVTZ-PP and cc-pwCVQZ-PP, with core potentials. The valence is correlated, with any shells just under it, and the rest is frozen. It isn't extrapolated to a complete basis.", "ωB97M-V in PySCF": "A repeat in a second code, PySCF, on the same structures, in def2-TZVPPD, which has core potentials beyond Kr and otherwise no relativity.", "thermal_terms": "An ideal gas at 1 bar, of rigid rotors with PBE0-D3(BJ)'s unscaled harmonic vibrations. The entropy of modes under about 100 cm⁻¹ is damped by Grimme's formula. Only one conformer counts, so entropies and free energies of floppy molecules are rough. All the methods share these terms, and the spin–orbit shift.", "charges_and_bond_orders": "Intrinsic charges and spin populations come from our DFT code's own form of intrinsic atomic orbitals, and bond orders are Wiberg–Mayer indices in similar orbitals.", "spin_orbit_coupling": "Only degenerate radicals' first-order lowering is counted, from their PBE0 orbitals, or for a free atom from our DFT code's built-in PBE atom."}, "check_against_measurements": "This reaction counts as unchecked, as the check had too few cases like it. On 30 measured exchange enthalpies (nearly all the mean, per ligand, of replacing all of a centre's halides, methyls or hydrides with HF or water), ωB97M-V is off by a mean of 5 kJ/mol (11%), and passes the marks that were set beforehand.", "check_of_the_search": "Of 139 random reactions that were searched again, with 2.5 times the effort and other random starts, 0 of 263 species and 2 of 32 saddles came out over 4 kJ/mol lower. The largest fall in a barrier was 41 kJ/mol (13%). The reaction enthalpies moved by a mean of 0.1 kJ/mol (0.04%). That leaves out 1 whose repeat hadn't ended.", "products_less_reactants": {"enthalpy_at_298_K_kJ_per_mol": {"ωB97M-V": -26.5, "PBE0-D3(BJ)": -23.4, "r²SCAN-D4": -21.4, "ωB97M(2)": -26.6, "CCSD(T)": -26.7, "ωB97M-V in PySCF": -28.1}, "agreement": "The 6 values agree on its sign. They span 7 kJ/mol, or 25% of ωB97M-V's.", "its_parts_kJ_per_mol": {"ωB97M-V electronic energy": -19.7, "spin–orbit shift": 0.0, "PBE0-D3(BJ) zero-point energy": -6.7, "heating to 298 K": -0.1}, "PBE0-D3(BJ)_entropy_at_298_K_J_per_mol_K": 11, "ωB97M-V_Gibbs_energy_at_1_bar_kJ_per_mol": {"298 K": -30, "500 K": -32, "700 K": -35}, "D3(BJ)_dispersion's_part_of_PBE0's_value_kJ_per_mol": 0.1}, "barrier": {"path": "One step, in the reactant's spin, in which one molecule of the co-reactant binds to the centre, and passes a hydrogen to the leaving ligand's donor atom. No other mechanism was searched, and one may be faster. Any complex of the two reactants isn't calculated here. Where a Lewis acid meets a base such as NH3 or H2O, the barrier from their complex can be higher by 100 kJ/mol or more.", "search": "It's the lowest found in 16 tries with the learned potential OrbMol-v2, refined in PBE0-D3(BJ). It was followed downhill to both sides in PBE0-D3(BJ) too.", "check_against_measurements": "This kind of step is unchecked, as the check had no such case. A check on 9 measured activation energies (of β-hydride elimination from alkyls of B, Al and Ga, and of the decay of SiH4, Si2H6 and GeH4) missed its marks, as only 5 gave a saddle in PBE0. With ωB97M-V added for such saddles, 9 of the same cases give one, and ωB97M-V is off by a mean of 10 kJ/mol (6.3%), and most on Si2H6, whose saddle lies under its products. Its changes between like molecules are 83% off, and too few are clear for a verdict.", "from_the_separate_reactants_to_the_saddle_without_tunnelling": {"enthalpy_at_298_K_kJ_per_mol": {"ωB97M-V": 100.4, "PBE0-D3(BJ)": 90.5, "r²SCAN-D4": 89.5, "ωB97M(2)": 103.7, "CCSD(T)": 106.8, "ωB97M-V in PySCF": 99.4}, "agreement": "The 6 values agree on its sign. They span 17 kJ/mol, or 17% of ωB97M-V's.", "its_parts_kJ_per_mol": {"ωB97M-V electronic energy": 97.1, "spin–orbit shift": 0.0, "PBE0-D3(BJ) zero-point energy": 8.4, "heating to 298 K": -5.1}, "PBE0-D3(BJ)_entropy_at_298_K_J_per_mol_K": -142, "ωB97M-V_Gibbs_energy_at_1_bar_kJ_per_mol": {"298 K": 143, "500 K": 172, "700 K": 202}, "D3(BJ)_dispersion's_part_of_PBE0's_value_kJ_per_mol": -10.7}, "saddle_in_PBE0-D3(BJ)": {"imaginary_wavenumber_cm⁻¹": 215, "breaking": [{"bond": "N–H", "length_Å": 1.07, "order": 0.67}, {"bond": "P–Cl", "length_Å": 2.615, "order": 0.26}], "forming": [{"bond": "Cl–H", "length_Å": 1.88, "order": 0.2}, {"bond": "P–N", "length_Å": 1.821, "order": 0.61}], "moving_hydrogen's_intrinsic_charge_e": 0.34, "centre's_intrinsic_charge_e": 1.63, "atoms_Å": "P 0.000 0.000 0.000; O 0.334 -1.112 -0.871; Cl 0.889 1.663 -0.891; Cl -0.830 -1.681 1.824; Cl -1.787 0.841 0.263; N 1.004 0.270 1.495; H 0.580 -0.476 2.133; H 1.978 0.089 1.253; H 0.914 1.222 1.842"}}, "rates": {"method": "Transition-state theory for this one path, with no tunnelling or recrossing, for a free precursor molecule in 100 Pa of the co-reactant. It's capped where the step or its reverse would outrun the collisions of hard spheres 5 Å across. Where the two bind by over about 90 kJ/mol, most of the precursor can be held as their complex, and reacts more slowly than this. It's the forward rate alone, in the high-pressure limit, so a small molecule at a reactor's pressure can be far slower, and a surface far faster. The rates aren't checked against measurements, and an error of 10 kJ/mol changes one 8-fold at 300 °C. The methods share their entropies, whose error can be tenfold too, and isn't in the spread.", "200 °C": {"log10_of_the_rate_per_s": {"ωB97M-V": -8.6, "PBE0-D3(BJ)": -7.5, "r²SCAN-D4": -7.4, "ωB97M(2)": -9.0, "CCSD(T)": -9.3}, "spread_across_methods_in_powers_of_ten": 1.9, "in_ωB97M-V": {"set_by": "the saddle", "ΔH_kJ_per_mol": 100, "log10_of_the_prefactor_of_exp(−ΔH/RT)_per_s": 2.4}}, "300 °C": {"log10_of_the_rate_per_s": {"ωB97M-V": -6.6, "PBE0-D3(BJ)": -5.7, "r²SCAN-D4": -5.6, "ωB97M(2)": -6.9, "CCSD(T)": -7.2}, "spread_across_methods_in_powers_of_ten": 1.6, "in_ωB97M-V": {"set_by": "the saddle", "ΔH_kJ_per_mol": 100, "log10_of_the_prefactor_of_exp(−ΔH/RT)_per_s": 2.5}}, "400 °C": {"log10_of_the_rate_per_s": {"ωB97M-V": -5.2, "PBE0-D3(BJ)": -4.5, "r²SCAN-D4": -4.4, "ωB97M(2)": -5.5, "CCSD(T)": -5.7}, "spread_across_methods_in_powers_of_ten": 1.3, "in_ωB97M-V": {"set_by": "the saddle", "ΔH_kJ_per_mol": 100, "log10_of_the_prefactor_of_exp(−ΔH/RT)_per_s": 2.5}}}, "species": [{"species": "POCl3", "name": "phosphoryl chloride", "formula": "Cl3OP", "spin": "singlet", "starts_relaxed": {"by the learned potential": 16, "by DFT, until clearly higher": 3}, "in_PBE0-D3(BJ)": {"bonds_to_the_centre": [{"ligand": "O", "count": 1, "distances_Å": {"P–O": 1.451}, "bond_order": 1.36, "relaxed_force_constant_N_per_m": 1101, "ligand's_intrinsic_charge_e": -0.87}, {"ligand": "Cl", "count": 3, "distances_Å": {"P–Cl": 1.998}, "bond_order": 0.83, "relaxed_force_constant_N_per_m": 298, "ligand's_intrinsic_charge_e": -0.23}], "angles_degrees": {"Cl–P–Cl": [104], "Cl–P–O": [115]}, "centre's_charge_e": {"intrinsic": 1.56, "Bader": 3.17}, "dipole_moment_D": 2.46, "highest_filled_level_eV": -9.48, "orbital_gap_eV": 7.48, "zero_point_energy_kJ_per_mol": 25.8, "entropy_at_298_K_J_per_mol_K": 325, "strongest_harmonic_infrared_bands_[cm⁻¹,km/mol]": [[331, 20], [484, 13], [594, 440], [1339, 143]], "atoms_Å": "P 0.000 0.000 0.000; O 1.058 -0.794 -0.596; Cl 0.427 1.940 0.218; Cl -0.545 -0.573 1.835; Cl -1.717 0.010 -1.022"}}, {"species": "NH3", "name": "ammonia", "formula": "H3N", "smiles": "N", "spin": "singlet"}, {"species": "POCl2(NH2)", "name": "amidodichlorooxophosphorus", "formula": "H2Cl2NOP", "spin": "singlet", "starts_relaxed": {"by the learned potential": 24, "by DFT, until clearly higher": 3}, "in_PBE0-D3(BJ)": {"bonds_to_the_centre": [{"ligand": "O", "count": 1, "distances_Å": {"P–O": 1.454}, "bond_order": 1.34, "relaxed_force_constant_N_per_m": 1081, "ligand's_intrinsic_charge_e": -0.9}, {"ligand": "Cl", "count": 1, "distances_Å": {"P–Cl": 2.026}, "bond_order": 0.77, "relaxed_force_constant_N_per_m": 264, "ligand's_intrinsic_charge_e": -0.29}, {"ligand": "Cl", "count": 1, "distances_Å": {"P–Cl": 2.009}, "bond_order": 0.8, "relaxed_force_constant_N_per_m": 285, "ligand's_intrinsic_charge_e": -0.27}, {"ligand": "NH2", "count": 1, "distances_Å": {"P–N": 1.637}, "bond_order": 0.89, "relaxed_force_constant_N_per_m": 456, "ligand's_intrinsic_charge_e": -0.26}], "angles_degrees": {"Cl–P–Cl": [101], "Cl–P–N": [103, 108], "Cl–P–O": [113, 116], "N–P–O": [114]}, "centre's_charge_e": {"intrinsic": 1.71, "Bader": 3.35}, "dipole_moment_D": 3.91, "highest_filled_level_eV": -8.82, "orbital_gap_eV": 7.86, "zero_point_energy_kJ_per_mol": 91.7, "entropy_at_298_K_J_per_mol_K": 341, "strongest_harmonic_infrared_bands_[cm⁻¹,km/mol]": [[441, 100], [515, 80], [582, 332], [921, 90], [1339, 162]], "atoms_Å": "P 0.000 0.000 0.000; O 0.983 -0.594 -0.892; Cl 0.193 2.011 0.155; Cl 0.109 -0.553 1.928; N -1.554 -0.335 -0.391; H -1.732 -0.410 -1.381; H -2.299 0.098 0.132"}}, {"species": "HCl", "name": "hydrogen chloride", "formula": "HCl", "smiles": "Cl", "spin": "singlet"}], "run_times": ["search over shapes, conformers and spins, with the learned potential OrbMol-v2, 4 runs (2 to 7 atoms): 9 to 24 s each on 4 vCPUs (AMD EPYC).", "PBE0-D3(BJ) relaxations and vibrations, in our DFT code, 4 runs (2 to 7 atoms): 4 to 163 s each on 4 vCPUs (AMD EPYC).", "single points in four functionals, with PBE0's charges and bond orders, in our DFT code, 5 runs (2 to 9 atoms): 8 to 68 s each on 4 vCPUs (AMD EPYC).", "CCSD(T) in a triple-zeta basis, and MP2 in a quadruple-zeta one, in our DFT code, 2 runs (5 to 7 atoms): 20 to 28 s each on 8 vCPUs (AMD EPYC).", "CCSD(T) in a triple-zeta basis, and MP2 in a quadruple-zeta one, in our DFT code, 2 runs (2 to 4 atoms): 3 s each on 4 vCPUs (AMD EPYC).", "search for the saddle point, with the learned potential OrbMol-v2 (9 atoms): 77 s on 4 vCPUs (AMD EPYC).", "PBE0-D3(BJ) saddle search and vibrations, in our DFT code (9 atoms): 340 s on 4 vCPUs (AMD EPYC).", "CCSD(T) in a triple-zeta basis, and MP2 in a quadruple-zeta one, in our DFT code (9 atoms): 49 s on 16 vCPUs (AMD EPYC)."]}